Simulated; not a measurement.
{"formula": "Zr6NiGa2", "space_group": "P-62m", "property": "thermal expansion", "method": {"name": "harmonic phonons by finite displacements in r²SCAN", "program": "Our DFT code for the forces and phonopy 4.13 for the interpolation, with our own scripts for the force constants and sums", "known_error": "In our tests of r²SCAN, 11 of 136 crystals with a measured structure had an imaginary mode, and in 7 crystals whose lowest mode was at 20i to 73i cm⁻¹, VASP's lay within 9 cm⁻¹ of it."}, "notes": ["The electrons are smeared by 0.15 eV, which weakens any anomaly that comes from the Fermi surface.", "The k-points can move a metal's low modes far: in our tests a denser mesh raised one by half in one metal, and made a large imaginary one real in another.", "The spectrum is that of this magnetic state, and weak moments that the real metal lacks could hide an instability."], "caution": "Some of these results are doubtful; see the notes after them.", "values": {"mean_linear_expansion_at_300_K_1e-6_per_K": null}, "structure": {"cell": {"a": 7.816, "c": 3.393}, "sites": [["Zr", "3f", 0.4053, 0, 0], ["Zr", "3g", 0.7477, 0, 0.5], ["Ni", "1a", 0, 0, 0], ["Ga", "2d", "1/3", "2/3", 0.5]], "relaxed_in": "r²SCAN", "starting_structure": "a calculated one from the Materials Project"}, "ground_state": {"method": "r²SCAN", "program": "our DFT code", "energy_above_hull_meV_per_atom": 10, "magnetic_order": "ferromagnetic", "kind_of_order_is_decided_in_this_method": false}, "notes_on_the_results": {"notes": ["No expansion was calculated, since the quasi-harmonic approximation needs every phonon to be real.", "The imaginary modes weren't calculated again with more k-points, although too few can make one where the bands are steep.", "There are imaginary modes at 1 of the 4 wavevectors that were calculated. The lowest calculated mode is 34i cm⁻¹ at A. It has 92% of its kinetic energy on Zr, and moves the atoms mostly along c. Zr moves furthest. So in r²SCAN the crystal would distort at 0 K, but that functional can invent such a mode in a magnetic metal. In our test it gave a stable ferromagnet (hcp Co) a mode of about 250i cm⁻¹ in two codes, where PBEsol has a real one at 266 cm⁻¹.", "The remaining notes are on the crystal's structure and ground state.", "The magnetic order is undecided, since the lowest states are too close to rank with confidence. DFT often gives a metal weak moments that the real one lacks, so this one's may not be real."]}, "run_times": {"this_property": ["Our DFT code, r²SCAN single point (9 atoms, 504 k-points, spin-polarised): 3.0 min on 4 vCPUs (Intel Xeon).", "Our DFT code, r²SCAN single point, 28 runs (spin-polarised): from 2.6 min (9 atoms, 504 k-points) to 15 min (18 atoms, 252 k-points) on 16 vCPUs, summing to 3.7 h.", "phonopy, phonon spectrum and thermal properties from given force constants (9 atoms): 2 s on 4 vCPUs (Intel Xeon).", "phonopy, phonon density of states from given force constants (9 atoms): 2 s on 4 vCPUs (Intel Xeon).", "Together these used 59 vCPU-hours."]}}